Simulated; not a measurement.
{"formula": "Tl2CrPaS4", "space_group": "P2/m", "property": "orbital make-up of the electronic states", "method": {"name": "r²SCAN, with Löwdin's projections of the states", "program": "our DFT code", "known_error": "In our tests on 61 crystals, our DFT code and VASP agreed within 0.05 eV on a centre and 1 point on a share nine times in ten, but another choice of orbitals often changes a share by 10 to 60% of itself, and typically moves a centre by 0.1 eV, or by 0.3 for an early metal's d and 0.7 for a metal's p."}, "notes": ["Our DFT code projects the states on free atoms' orbitals, made orthogonal by Löwdin's method, and our own script averages over energy, so counts and shares are approximate.", "A shell's centre is the mean energy of the middle 80% of its filled states, over all its element's atoms, and its marks are the means around their 10% and 90% points. Its count includes its share of the bonds, so a formally empty shell has one too.", "In reality the 5f states of Pa are much changed by spin–orbit coupling and by correlation, which are left out, so their figures are only a rough guide.", "Densities of states are of both spins, and are converged to about 5%, except beside narrow peaks and in dips. Those at the Fermi level are averaged over about 0.1 eV, so beside a steep edge they take in its tail.", "The rest of the states lies in shells that aren't named, such as most elements' outer s, or in no orbital, as between the atoms. Most metals' empty p shells aren't projected on, so their neighbours' counts and shares take in part of that weight.", "The d shell of Pa is wide enough to take in part of the neighbours' states, so its weight in the filled states and at the Fermi level can be too high.", "These states are calculated without spin–orbit coupling, which would split Tl 6p.", "The remaining notes are on the crystal's structure and ground state.", "Few compounds of Pa have been made, so a missing competing phase is likelier than usual.", "A partly filled 5f shell has several states in r²SCAN, and a calculation can end in one that is up to 0.1 eV per atom above the lowest, with another gap and another ranking of the magnetic orders.", "r²SCAN puts the filled 5f levels of protactinium too high and the empty ones too low, which can close a gap, and then makes its magnetic order unreliable.", "Without a U, r²SCAN can turn an insulating sulfide or selenide with moments into a metal, as r²SCAN did GaV₄S₈ in our tests, though most such metals had no gap in HSE06 either.", "r²SCAN can give a metal moments that are too large, or that the real one lacks, and can choose the wrong order."], "caution": "The crystal's structure or ground state is in some doubt; see the notes after the results.", "structure": {"cell": {"a": 6.595, "b": 3.842, "c": 8.83, "beta": 118.84}, "sites": [["Tl", "1a", 0, 0, 0], ["Tl", "1e", 0.5, 0.5, 0], ["Cr", "1c", 0, 0, 0.5], ["Pa", "1h", 0.5, 0.5, 0.5], ["S", "2m", 0.4705, 0, 0.7035], ["S", "2n", 0.0318, 0.5, 0.3235]], "relaxed_in": "r²SCAN", "starting_structure": "a calculated one from the Alexandria database"}, "values": {"filled_shells": {"Tl 6s": {"electrons_per_atom": 1.8, "centre_eV": -5.91, "lower_mark_eV": -7.7, "upper_mark_eV": -2.9}, "Tl 6p": {"electrons_per_atom": 1.0, "centre_eV": null, "lower_mark_eV": null, "upper_mark_eV": -1.2}, "Cr 3d": {"electrons_per_atom": 4.7, "centre_eV": -2.36, "lower_mark_eV": -4.6, "upper_mark_eV": -0.8}, "Pa 6d": {"electrons_per_atom": 2.5, "centre_eV": null, "lower_mark_eV": null, "upper_mark_eV": -2.7}, "Pa 5f": {"electrons_per_atom": 1.8, "centre_eV": -1.89, "lower_mark_eV": -4.2, "upper_mark_eV": -0.3}, "S 3p": {"electrons_per_atom": 4.5, "centre_eV": -3.88, "lower_mark_eV": -5.7, "upper_mark_eV": -2.5}}, "states_at_the_fermi_level_per_eV_per_atom": 0.27, "mean_states_per_eV_per_atom_in_ranges_from_the_fermi_level": {"−1.5 to 0 eV": 0.23, "−0.3 to 0 eV": 0.22, "0 to 0.3 eV": 0.38, "0 to 1.5 eV": 1.26}, "shares_at_the_fermi_level_percent": {"Cr 3d": 27, "Pa 5f": 25, "Tl 6p": 19, "S 3p": 13, "Pa 6d": 9, "Tl 6s": 1, "the rest": 7}, "states_at_the_fermi_level_per_eV_per_atom_of_its_element": {"Tl 6s": 0.01, "Tl 6p": 0.21, "Cr 3d": 0.57, "Pa 6d": 0.19, "Pa 5f": 0.53, "S 3p": 0.069}}, "ground_state": {"method": "r²SCAN", "program": "our DFT code", "energy_above_hull_meV_per_atom": 65, "magnetic_order": "ferromagnetic", "kind_of_order_is_decided_in_this_method": false}, "notes_on_the_results": {"notes": ["Part of Tl 6p lies far down, among the s bands, which pull its lower mark down to −13.5 eV, and can pull its centre too, which comes out at −5.66 eV, so neither is given as a value.", "Part of Pa 6d lies far down, among the s bands, which pull its lower mark down to −13.9 eV, and can pull its centre too, which comes out at −5.93 eV, so neither is given as a value.", "Energies are from the Fermi level, and states are counted down to −12 eV, or −17 for Tl 6s, Tl 6p, Cr 3d, Pa 6d and S 3p. A shell may have gaps between its marks, so its centre is a mean and needn't be a level. Weight in a distant band can pull a mark far out, and the centre too.", "Within 1.5 eV of the Fermi level the density of states, per eV and atom and averaged over about 0.1 eV, is highest (1.98) at +1.20 eV. Unaveraged, it is under 0.002, as in a gap or a very light band, from about −1.13 to −0.88 eV.", "The remaining notes are on the crystal's structure and ground state.", "The crystal's relaxation moved far from the starting structure.", "The ground state's moments on protactinium are the spins alone, without the orbital moments that spin–orbit coupling brings. The real moments on protactinium, and their order, may be quite different, or they may vanish.", "The magnetic order is undecided, since the lowest states are too close to rank with confidence.", "Spin–orbit coupling takes the ground state's density of states at the Fermi level from 0.27 to 0.32 per eV per atom."]}, "run_times": {"this_property": ["Our DFT code, r²SCAN single point with density of states (8 atoms, 270 k-points, 1,683-point k-mesh for the density of states, spin-polarised): 85 s on 16 vCPUs (Intel Xeon)."]}}